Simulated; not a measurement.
{"material": "amorphous Ti₀.₉Al₀.₁O₁.₉₅ on GaN", "family": "amorphous insulators on GaN and silicon carbide", "design": {"channel": "GaN", "host": "Ti", "guest": "Al", "share": 0.1, "nitrogen": 0}, "what": "one periodic stack of amorphous Ti₀.₉Al₀.₁O₁.₉₅ and GaN(0001), with two interfaces", "formula": "Al4Ga120Ti34H18N120O83", "method": "Quenched from the melt with the learned potential PET-MAD, and partly relaxed in r²SCAN with the channel's inner planes held. The barriers use this stack's line-up, HSE06 edges for the channel, and dielectric-dependent PBE0 edges for the vibrating glass. The channel is two mirrored halves, whose backs are capped with hydrogen and face each other across a gap.", "check_against_measurements": {"summary": "Barriers for holes were compared with 18 photoemission values from three groups, mostly of simple oxides on GaN. A change of insulator within one group's values was 0.63 eV off, against 1.03 eV for predicting no change, but among the metal oxides alone it was hardly better than predicting no change. Barriers for electrons failed the same check (1.6 eV off, no better than no change), and oxynitrides, the interface's own dipole and the other properties are unchecked.", "properties": {"barrier for holes": {"bar": "missed, with an error in a change of 0.63 eV, where 0.5 was allowed and predicting no change gives 1.03", "least_change_taken_as_resolved": "0.65 eV"}}, "failed": {"barrier for electrons": "an error in a change of 1.63 eV, against a bar of 0.50 and 1.60 for predicting no change"}}, "known_limit": "Against 12 measured cases on GaN and SiC, ten of this method's conduction edges were within about 0.8 eV, as often high as low. MgO's was about 3 eV too low, and that of an oxide of Al and Ti 1.5 eV too high. So a change in the barrier for electrons between insulators was no better than predicting none.", "caveats": ["By our own rule, a cell is partly crystallised if its cations' strongest Bragg peak is over half a perfect crystal's. Glassy ones have 0.15 to 0.4 of it, and some lie between.", "The hybrid's gaps of these glasses can miss those of real films by about 2 eV either way. Silica's is 9.9 eV against a measured 8.9 (Afanas'ev and Stesmans, 2000), and MgO's barriers on GaN are 2.3 eV for holes and 0.1 for electrons, against a measured 1.2 and 2.8 (Supardan and colleagues, 2019)."], "why_null": "On GaN, this method put the conduction edge about 3 eV too low for MgO, and 1.5 eV too high for an oxide of Al and Ti, so it gives no barrier for electrons for insulators like those.", "against_photoemission": "This very pair wasn't compared. In the check's TiO₂ on GaN, the insulator's conduction edge over the channel's valence edge is 0.53 eV above one group's measured value, and the barrier for holes is 0.34 eV above one group's measured value. This design may miss by another amount.", "quench_ps": 13.8, "partly_crystallised": false, "strongest_bragg_peak_of_the_cations": 0.222, "barriers_ev": {"electrons": null, "holes": 1.165}, "r2scan_gap_at_one_k_point_ev": 2.17, "largest_force_left_ev_angstrom": 0.067, "structure_from_learned_potential": {"lattice_angstrom": [[9.567, 5.524, 0.0], [-9.567, 5.524, 0.0], [0.0, 0.0, 45.493]], "sites_fractional": [["Ga", 0.007, 0.4987, 0.6174], ["Ga", 0.1716, 0.8343, 0.6161], ["Ga", 0.004, 0.998, 0.616], ["Ga", 0.1678, 0.3306, 0.6175], ["Ga", 0.3345, 0.6665, 0.6121], ["Ga", 0.3358, 0.1677, 0.6164], ["Ga", 0.4994, 0.5028, 0.6192], ["Ga", 0.6645, 0.8324, 0.6188], ["Ga", 0.5051, 0.0027, 0.6156], ["Ga", 0.6743, 0.3361, 0.6163], ["Ga", 0.8394, 0.6667, 0.6162], ["Ga", 0.8378, 0.1693, 0.6175], ["N", 0.1656, 0.6665, 0.6015], ["N", 0.3366, 0.0016, 0.6027], ["N", 0.1679, 0.1659, 0.6019], ["N", 0.3326, 0.4957, 0.602], ["N", 0.5034, 0.836, 0.6014], ["N", 0.5053, 0.3377, 0.6044], ["N", 0.6701, 0.6672, 0.6042], ["N", 0.8344, 0.9985, 0.6046], ["N", 0.6727, 0.1696, 0.6017], ["N", 0.8409, 0.5012, 0.6025], ["N", 0.0042, 0.833, 0.6018], ["N", 0.0037, 0.3334, 0.6025], ["Ga", 0.1653, 0.6663, 0.5591], ["Ga", 0.3336, 0.0002, 0.5597], ["Ga", 0.1666, 0.1668, 0.5596], ["Ga", 0.333, 0.498, 0.5595], ["Ga", 0.5014, 0.8345, 0.5591], ["Ga", 0.501, 0.3346, 0.5605], ["Ga", 0.6668, 0.6667, 0.5607], ["Ga", 0.8331, 0.9997, 0.5606], ["Ga", 0.668, 0.1674, 0.5595], ["Ga", 0.8348, 0.5002, 0.5598], ["Ga", 0.0005, 0.8332, 0.5594], ["Ga", 0.0006, 0.3335, 0.5599], ["N", 0.0, 0.5, 0.5456], ["N", 0.1667, 0.8333, 0.5456], ["N", 0.0, 0.0, 0.5456], ["N", 0.1667, 0.3333, 0.5456], ["N", 0.3333, 0.6667, 0.5456], ["N", 0.3333, 0.1667, 0.5456], ["N", 0.5, 0.5, 0.5456], ["N", 0.6667, 0.8333, 0.5456], ["N", 0.5, 0.0, 0.5456], ["N", 0.6667, 0.3333, 0.5456], ["N", 0.8333, 0.6667, 0.5456], ["N", 0.8333, 0.1667, 0.5456], ["Ga", 0.0, 0.5, 0.5026], ["Ga", 0.1667, 0.8333, 0.5026], ["Ga", 0.0, 0.0, 0.5026], ["Ga", 0.1667, 0.3333, 0.5026], ["Ga", 0.3333, 0.6667, 0.5026], ["Ga", 0.3333, 0.1667, 0.5026], ["Ga", 0.5, 0.5, 0.5026], ["Ga", 0.6667, 0.8333, 0.5026], ["Ga", 0.5, 0.0, 0.5026], ["Ga", 0.6667, 0.3333, 0.5026], ["Ga", 0.8333, 0.6667, 0.5026], ["Ga", 0.8333, 0.1667, 0.5026], ["N", 0.1667, 0.6667, 0.4885], ["N", 0.3333, 1.0, 0.4885], ["N", 0.1667, 0.1667, 0.4885], ["N", 0.3333, 0.5, 0.4885], ["N", 0.5, 0.8333, 0.4885], ["N", 0.5, 0.3333, 0.4885], ["N", 0.6667, 0.6667, 0.4885], ["N", 0.8333, 1.0, 0.4885], ["N", 0.6667, 0.1667, 0.4885], ["N", 0.8333, 0.5, 0.4885], ["N", 0.0, 0.8333, 0.4885], ["N", 1.0, 0.3333, 0.4885], ["Ga", 0.1667, 0.6667, 0.4455], ["Ga", 0.3333, 1.0, 0.4455], ["Ga", 0.1667, 0.1667, 0.4455], ["Ga", 0.3333, 0.5, 0.4455], ["Ga", 0.5, 0.8333, 0.4455], ["Ga", 0.5, 0.3333, 0.4455], ["Ga", 0.6667, 0.6667, 0.4455], ["Ga", 0.8333, 1.0, 0.4455], ["Ga", 0.6667, 0.1667, 0.4455], ["Ga", 0.8333, 0.5, 0.4455], ["Ga", 0.0, 0.8333, 0.4455], ["Ga", 1.0, 0.3333, 0.4455], ["N", 0.0, 0.5, 0.4314], ["N", 0.1667, 0.8333, 0.4314], ["N", 0.0, 0.0, 0.4314], ["N", 0.1667, 0.3333, 0.4314], ["N", 0.3333, 0.6667, 0.4314], ["N", 0.3333, 0.1667, 0.4314], ["N", 0.5, 0.5, 0.4314], ["N", 0.6667, 0.8333, 0.4314], ["N", 0.5, 0.0, 0.4314], ["N", 0.6667, 0.3333, 0.4314], ["N", 0.8333, 0.6667, 0.4314], ["N", 0.8333, 0.1667, 0.4314], ["Ga", 0.0, 0.5, 0.3884], ["Ga", 0.1667, 0.8333, 0.3884], ["Ga", 0.0, 0.0, 0.3884], ["Ga", 0.1667, 0.3333, 0.3884], ["Ga", 0.3333, 0.6667, 0.3884], ["Ga", 0.3333, 0.1667, 0.3884], ["Ga", 0.5, 0.5, 0.3884], ["Ga", 0.6667, 0.8333, 0.3884], ["Ga", 0.5, 0.0, 0.3884], ["Ga", 0.6667, 0.3333, 0.3884], ["Ga", 0.8333, 0.6667, 0.3884], ["Ga", 0.8333, 0.1667, 0.3884], ["N", 0.1667, 0.6667, 0.3743], ["N", 0.3333, 1.0, 0.3743], ["N", 0.1667, 0.1667, 0.3743], ["N", 0.3333, 0.5, 0.3743], ["N", 0.5, 0.8333, 0.3743], ["N", 0.5, 0.3333, 0.3743], ["N", 0.6667, 0.6667, 0.3743], ["N", 0.8333, 1.0, 0.3743], ["N", 0.6667, 0.1667, 0.3743], ["N", 0.8333, 0.5, 0.3743], ["N", 0.0, 0.8333, 0.3743], ["N", 1.0, 0.3333, 0.3743], ["H", 0.3333, 1.0, 0.3519], ["H", 0.1667, 0.1667, 0.3519], ["H", 0.3333, 0.5, 0.3519], ["H", 0.5, 0.8333, 0.3519], ["H", 0.6667, 0.6667, 0.3519], ["H", 0.6667, 0.1667, 0.3519], ["H", 0.8333, 0.5, 0.3519], ["H", 0.0, 0.8333, 0.3519], ["H", 1.0, 0.3333, 0.3519], ["Ga", 0.9955, 0.4971, 0.0008], ["Ga", 0.1636, 0.8382, 0.9989], ["Ga", 0.9996, 0.0012, 0.0009], ["Ga", 0.1675, 0.3346, 0.0012], ["Ga", 0.3288, 0.6714, 0.9997], ["Ga", 0.3356, 0.1694, 0.9983], ["Ga", 0.4943, 0.4989, 0.9983], ["Ga", 0.6619, 0.833, 0.9999], ["Ga", 0.4973, 0.9994, 0.0003], ["Ga", 0.6643, 0.3314, 0.0011], ["Ga", 0.836, 0.6669, 0.9991], ["Ga", 0.8268, 0.1605, 0.0023], ["N", 0.1586, 0.6676, 0.0138], ["N", 0.3321, 0.0024, 0.0138], ["N", 0.1695, 0.1685, 0.014], ["N", 0.3315, 0.5054, 0.0138], ["N", 0.4963, 0.8336, 0.0149], ["N", 0.4987, 0.3358, 0.0139], ["N", 0.6652, 0.665, 0.0117], ["N", 0.8308, 0.9959, 0.0147], ["N", 0.6632, 0.1645, 0.0151], ["N", 0.8298, 0.4976, 0.0143], ["N", 0.9979, 0.834, 0.0146], ["N", 0.997, 0.3312, 0.0146], ["Ga", 0.1658, 0.6672, 0.0567], ["Ga", 0.3332, 0.0005, 0.0566], ["Ga", 0.1678, 0.1668, 0.0569], ["Ga", 0.3336, 0.5014, 0.0567], ["Ga", 0.4994, 0.8335, 0.0572], ["Ga", 0.4993, 0.3335, 0.0567], ["Ga", 0.6665, 0.6661, 0.0559], ["Ga", 0.8331, 0.999, 0.0573], ["Ga", 0.6659, 0.1662, 0.0575], ["Ga", 0.8329, 0.4998, 0.0571], ["Ga", 0.0002, 0.8332, 0.057], ["Ga", 0.9999, 0.3333, 0.0573], ["N", 0.0, 0.5, 0.0712], ["N", 0.1667, 0.8333, 0.0712], ["N", 0.0, 0.0, 0.0712], ["N", 0.1667, 0.3333, 0.0712], ["N", 0.3333, 0.6667, 0.0712], ["N", 0.3333, 0.1667, 0.0712], ["N", 0.5, 0.5, 0.0712], ["N", 0.6667, 0.8333, 0.0712], ["N", 0.5, 0.0, 0.0712], ["N", 0.6667, 0.3333, 0.0712], ["N", 0.8333, 0.6667, 0.0712], ["N", 0.8333, 0.1667, 0.0712], ["Ga", 0.0, 0.5, 0.1142], ["Ga", 0.1667, 0.8333, 0.1142], ["Ga", 0.0, 0.0, 0.1142], ["Ga", 0.1667, 0.3333, 0.1142], ["Ga", 0.3333, 0.6667, 0.1142], ["Ga", 0.3333, 0.1667, 0.1142], ["Ga", 0.5, 0.5, 0.1142], ["Ga", 0.6667, 0.8333, 0.1142], ["Ga", 0.5, 0.0, 0.1142], ["Ga", 0.6667, 0.3333, 0.1142], ["Ga", 0.8333, 0.6667, 0.1142], ["Ga", 0.8333, 0.1667, 0.1142], ["N", 0.1667, 0.6667, 0.1283], ["N", 0.3333, 1.0, 0.1283], ["N", 0.1667, 0.1667, 0.1283], ["N", 0.3333, 0.5, 0.1283], ["N", 0.5, 0.8333, 0.1283], ["N", 0.5, 0.3333, 0.1283], ["N", 0.6667, 0.6667, 0.1283], ["N", 0.8333, 1.0, 0.1283], ["N", 0.6667, 0.1667, 0.1283], ["N", 0.8333, 0.5, 0.1283], ["N", 0.0, 0.8333, 0.1283], ["N", 1.0, 0.3333, 0.1283], ["Ga", 0.1667, 0.6667, 0.1713], ["Ga", 0.3333, 1.0, 0.1713], ["Ga", 0.1667, 0.1667, 0.1713], ["Ga", 0.3333, 0.5, 0.1713], ["Ga", 0.5, 0.8333, 0.1713], ["Ga", 0.5, 0.3333, 0.1713], ["Ga", 0.6667, 0.6667, 0.1713], ["Ga", 0.8333, 1.0, 0.1713], ["Ga", 0.6667, 0.1667, 0.1713], ["Ga", 0.8333, 0.5, 0.1713], ["Ga", 0.0, 0.8333, 0.1713], ["Ga", 1.0, 0.3333, 0.1713], ["N", 0.0, 0.5, 0.1853], ["N", 0.1667, 0.8333, 0.1853], ["N", 0.0, 0.0, 0.1853], ["N", 0.1667, 0.3333, 0.1853], ["N", 0.3333, 0.6667, 0.1853], ["N", 0.3333, 0.1667, 0.1853], ["N", 0.5, 0.5, 0.1853], ["N", 0.6667, 0.8333, 0.1853], ["N", 0.5, 0.0, 0.1853], ["N", 0.6667, 0.3333, 0.1853], ["N", 0.8333, 0.6667, 0.1853], ["N", 0.8333, 0.1667, 0.1853], ["Ga", 0.0, 0.5, 0.2284], ["Ga", 0.1667, 0.8333, 0.2284], ["Ga", 0.0, 0.0, 0.2284], ["Ga", 0.1667, 0.3333, 0.2284], ["Ga", 0.3333, 0.6667, 0.2284], ["Ga", 0.3333, 0.1667, 0.2284], ["Ga", 0.5, 0.5, 0.2284], ["Ga", 0.6667, 0.8333, 0.2284], ["Ga", 0.5, 0.0, 0.2284], ["Ga", 0.6667, 0.3333, 0.2284], ["Ga", 0.8333, 0.6667, 0.2284], ["Ga", 0.8333, 0.1667, 0.2284], ["N", 0.1667, 0.6667, 0.2424], ["N", 0.3333, 1.0, 0.2424], ["N", 0.1667, 0.1667, 0.2424], ["N", 0.3333, 0.5, 0.2424], ["N", 0.5, 0.8333, 0.2424], ["N", 0.5, 0.3333, 0.2424], ["N", 0.6667, 0.6667, 0.2424], ["N", 0.8333, 1.0, 0.2424], ["N", 0.6667, 0.1667, 0.2424], ["N", 0.8333, 0.5, 0.2424], ["N", 0.0, 0.8333, 0.2424], ["N", 1.0, 0.3333, 0.2424], ["H", 0.3333, 1.0, 0.2649], ["H", 0.1667, 0.1667, 0.2649], ["H", 0.3333, 0.5, 0.2649], ["H", 0.5, 0.8333, 0.2649], ["H", 0.6667, 0.6667, 0.2649], ["H", 0.6667, 0.1667, 0.2649], ["H", 0.8333, 0.5, 0.2649], ["H", 0.0, 0.8333, 0.2649], ["H", 1.0, 0.3333, 0.2649], ["Ti", 0.0287, 0.8315, 0.6787], ["O", 0.5444, 0.0482, 0.7651], ["O", 0.4476, 0.8528, 0.9108], ["O", 0.2104, 0.7621, 0.8009], ["Ti", 0.6708, 0.172, 0.6761], ["O", 0.3581, 0.4743, 0.7575], ["O", 0.4714, 0.164, 0.8627], ["O", 0.8271, 0.1528, 0.9617], ["O", 0.3061, 0.7136, 0.9618], ["O", 0.0364, 0.8364, 0.7583], ["O", 0.1204, 0.6927, 0.917], ["Ti", 0.1801, 0.1618, 0.679], ["O", 0.6826, 0.6557, 0.9002], ["O", 0.7019, 0.0327, 0.7084], ["Ti", 0.1255, 0.2551, 0.8868], ["O", 0.1089, 0.9286, 0.8281], ["Al", 0.647, 0.1161, 0.7342], ["O", 0.133, 0.2912, 0.6576], ["Ti", 0.9601, 0.3791, 0.7417], ["O", 0.4989, 0.0141, 0.9592], ["O", 0.1892, 0.145, 0.7596], ["O", 0.7598, 0.6318, 0.7556], ["O", 0.8281, 0.8235, 0.8546], ["Al", 0.6668, 0.4944, 0.8959], ["O", 0.6153, 0.0013, 0.8616], ["Ti", 0.3605, 0.345, 0.9309], ["O", 0.0243, 0.6661, 0.699], ["O", 0.2783, 0.2824, 0.7087], ["O", 0.4367, 0.4291, 0.8536], ["O", 0.4462, 0.4703, 0.959], ["Ti", 0.7153, 0.6555, 0.718], ["O", 0.9652, 0.5277, 0.759], ["Ti", 0.6647, 0.1548, 0.7979], ["O", 0.7231, 0.5093, 0.7019], ["O", 0.6461, 0.3021, 0.9611], ["Ti", 0.2118, 0.327, 0.7402], ["O", 0.2938, 0.8736, 0.7413], ["O", 0.0358, 0.4913, 0.6597], ["O", 0.7457, 0.9532, 0.9069], ["Ti", 0.4369, 0.5923, 0.7894], ["O", 0.1756, 0.8219, 0.6577], ["O", 0.1512, 0.9873, 0.7043], ["O", 0.472, 0.713, 0.8488], ["Ti", 0.9828, 0.2978, 0.9468], ["O", 0.5342, 0.0459, 0.6546], ["O", 0.1301, 0.3919, 0.8576], ["Ti", 0.843, 0.9923, 0.7146], ["O", 0.1821, 0.8841, 0.9587], ["O", 0.972, 0.2515, 0.9089], ["O", 0.4731, 0.5329, 0.6579], ["Ti", 0.4761, 0.6759, 0.6772], ["O", 0.9825, 0.8987, 0.9053], ["Al", 0.8015, 0.8294, 0.896], ["O", 0.9768, 0.4618, 0.959], ["O", 0.0215, 0.091, 0.8085], ["Ti", 0.1172, 0.9925, 0.9329], ["O", 0.7216, 0.3517, 0.6563], ["Ti", 0.9727, 0.3941, 0.8425], ["Ti", 0.8575, 0.5057, 0.6815], ["Ti", 0.2107, 0.1014, 0.7991], ["O", 0.2898, 0.8569, 0.8603], ["O", 0.358, 0.2462, 0.8134], ["O", 0.6215, 0.8168, 0.6583], ["O", 0.6292, 0.8457, 0.9609], ["Ti", 0.2833, 0.8163, 0.9349], ["O", 0.8801, 0.273, 0.8103], ["Ti", 0.9096, 0.1348, 0.7852], ["O", 0.9893, 0.143, 0.7004], ["O", 0.8749, 0.3536, 0.7036], ["O", 0.6801, 0.4825, 0.8552], ["O", 0.5657, 0.6706, 0.7133], ["Ti", 0.6093, 0.9482, 0.9338], ["O", 0.3037, 0.5037, 0.8148], ["Ti", 0.9195, 0.6605, 0.7713], ["O", 0.2959, 0.0153, 0.782], ["Ti", 0.3687, 0.8857, 0.7777], ["O", 0.5148, 0.344, 0.9126], ["O", 0.8316, 0.2978, 0.8674], ["O", 0.3134, 0.1784, 0.6559], ["O", 0.0284, 0.9739, 0.6559], ["O", 0.7256, 0.0094, 0.8063], ["Ti", 0.0011, 0.0082, 0.8461], ["O", 0.7894, 0.2217, 0.7586], ["Al", 0.0034, 0.3109, 0.6803], ["O", 0.1117, 0.4029, 0.716], ["Ti", 0.1979, 0.9704, 0.7435], ["O", 0.1471, 0.327, 0.9608], ["O", 0.8847, 0.663, 0.9607], ["Ti", 0.7383, 0.6482, 0.8339], ["O", 0.1843, 0.176, 0.9179], ["Ti", 0.5601, 0.8825, 0.8269], ["O", 0.607, 0.6258, 0.8076], ["O", 0.0152, 0.0017, 0.961], ["Ti", 0.5084, 0.3048, 0.8394], ["Ti", 0.4348, 0.9927, 0.8811], ["O", 0.881, 0.6661, 0.8107], ["O", 0.3237, 0.6721, 0.6517], ["Ti", 0.194, 0.6703, 0.6792], ["Ti", 0.7759, 0.1223, 0.8826], ["O", 0.4587, 0.7716, 0.7879], ["O", 0.0322, 0.5815, 0.8434], ["O", 0.8577, 0.8279, 0.7044], ["O", 0.9156, 0.1008, 0.8637], ["O", 0.6226, 0.2799, 0.811], ["O", 0.8153, 0.493, 0.9087], ["O", 0.6316, 0.1259, 0.911], ["O", 0.8462, 0.1928, 0.658], ["O", 0.3399, 0.0104, 0.9125], ["O", 0.0481, 0.2935, 0.7652], ["O", 0.3218, 0.6886, 0.7033], ["Ti", 0.5212, 0.1837, 0.9369], ["Ti", 0.9463, 0.5864, 0.9345], ["O", 0.4874, 0.9895, 0.8152], ["O", 0.16, 0.1428, 0.8619], ["O", 0.8609, 0.0118, 0.7542], ["O", 0.293, 0.4179, 0.8991], ["Ti", 0.3482, 0.5205, 0.8554], ["Ti", 0.1407, 0.7722, 0.8348], ["O", 0.881, 0.6649, 0.656], ["O", 0.3581, 0.1858, 0.957], ["O", 0.5877, 0.1874, 0.7085]]}, "structure_after_r2scan": {"lattice_angstrom": [[9.567, 5.524, 0.0], [-9.567, 5.524, 0.0], [0.0, 0.0, 45.493]], "sites_fractional": [["Ga", 0.0073, 0.4981, 0.6175], ["Ga", 0.1718, 0.8338, 0.616], ["Ga", 0.004, 0.9973, 0.6162], ["Ga", 0.1673, 0.3295, 0.6175], ["Ga", 0.3348, 0.6663, 0.6123], ["Ga", 0.3358, 0.1675, 0.6164], ["Ga", 0.4995, 0.5025, 0.619], ["Ga", 0.6645, 0.8318, 0.6187], ["Ga", 0.5053, 0.0026, 0.6157], ["Ga", 0.6746, 0.3358, 0.6163], ["Ga", 0.8396, 0.6661, 0.6162], ["Ga", 0.8379, 0.1688, 0.6175], ["N", 0.166, 0.666, 0.6016], ["N", 0.3368, 0.0015, 0.6028], ["N", 0.1679, 0.1653, 0.602], ["N", 0.3325, 0.4955, 0.6022], ["N", 0.5036, 0.8358, 0.6016], ["N", 0.5055, 0.3373, 0.6044], ["N", 0.6705, 0.6669, 0.6042], ["N", 0.8347, 0.9983, 0.6046], ["N", 0.6729, 0.1695, 0.6018], ["N", 0.8412, 0.5008, 0.6025], ["N", 0.0044, 0.8324, 0.6019], ["N", 0.0038, 0.3328, 0.6026], ["Ga", 0.1653, 0.6663, 0.5591], ["Ga", 0.3337, 0.0002, 0.5597], ["Ga", 0.1666, 0.1668, 0.5596], ["Ga", 0.3329, 0.498, 0.5596], ["Ga", 0.5015, 0.8346, 0.5592], ["Ga", 0.501, 0.3345, 0.5605], ["Ga", 0.6669, 0.6668, 0.5606], ["Ga", 0.8331, 0.9997, 0.5606], ["Ga", 0.668, 0.1674, 0.5595], ["Ga", 0.8348, 0.5002, 0.5598], ["Ga", 0.0006, 0.8332, 0.5594], ["Ga", 0.0006, 0.3334, 0.5599], ["N", 0.0, 0.5, 0.5456], ["N", 0.1667, 0.8333, 0.5456], ["N", 0.0, 0.0, 0.5456], ["N", 0.1667, 0.3333, 0.5456], ["N", 0.3333, 0.6667, 0.5456], ["N", 0.3333, 0.1667, 0.5456], ["N", 0.5, 0.5, 0.5456], ["N", 0.6667, 0.8333, 0.5456], ["N", 0.5, 0.0, 0.5456], ["N", 0.6667, 0.3333, 0.5456], ["N", 0.8333, 0.6667, 0.5456], ["N", 0.8333, 0.1667, 0.5456], ["Ga", 0.0, 0.5, 0.5026], ["Ga", 0.1667, 0.8333, 0.5026], ["Ga", 0.0, 0.0, 0.5026], ["Ga", 0.1667, 0.3333, 0.5026], ["Ga", 0.3333, 0.6667, 0.5026], ["Ga", 0.3333, 0.1667, 0.5026], ["Ga", 0.5, 0.5, 0.5026], ["Ga", 0.6667, 0.8333, 0.5026], ["Ga", 0.5, 0.0, 0.5026], ["Ga", 0.6667, 0.3333, 0.5026], ["Ga", 0.8333, 0.6667, 0.5026], ["Ga", 0.8333, 0.1667, 0.5026], ["N", 0.1667, 0.6667, 0.4885], ["N", 0.3333, 1.0, 0.4885], ["N", 0.1667, 0.1667, 0.4885], ["N", 0.3333, 0.5, 0.4885], ["N", 0.5, 0.8333, 0.4885], ["N", 0.5, 0.3333, 0.4885], ["N", 0.6667, 0.6667, 0.4885], ["N", 0.8333, 1.0, 0.4885], ["N", 0.6667, 0.1667, 0.4885], ["N", 0.8333, 0.5, 0.4885], ["N", 0.0, 0.8333, 0.4885], ["N", 1.0, 0.3333, 0.4885], ["Ga", 0.1667, 0.6667, 0.4455], ["Ga", 0.3333, 1.0, 0.4455], ["Ga", 0.1667, 0.1667, 0.4455], ["Ga", 0.3333, 0.5, 0.4455], ["Ga", 0.5, 0.8333, 0.4455], ["Ga", 0.5, 0.3333, 0.4455], ["Ga", 0.6667, 0.6667, 0.4455], ["Ga", 0.8333, 1.0, 0.4455], ["Ga", 0.6667, 0.1667, 0.4455], ["Ga", 0.8333, 0.5, 0.4455], ["Ga", 0.0, 0.8333, 0.4455], ["Ga", 1.0, 0.3333, 0.4455], ["N", 0.0, 0.5, 0.4314], ["N", 0.1667, 0.8333, 0.4314], ["N", 0.0, 0.0, 0.4314], ["N", 0.1667, 0.3333, 0.4314], ["N", 0.3333, 0.6667, 0.4314], ["N", 0.3333, 0.1667, 0.4314], ["N", 0.5, 0.5, 0.4314], ["N", 0.6667, 0.8333, 0.4314], ["N", 0.5, 0.0, 0.4314], ["N", 0.6667, 0.3333, 0.4314], ["N", 0.8333, 0.6667, 0.4314], ["N", 0.8333, 0.1667, 0.4314], ["Ga", 0.0, 0.5, 0.3884], ["Ga", 0.1667, 0.8333, 0.3884], ["Ga", 0.0, 0.0, 0.3884], ["Ga", 0.1667, 0.3333, 0.3884], ["Ga", 0.3333, 0.6667, 0.3884], ["Ga", 0.3333, 0.1667, 0.3884], ["Ga", 0.5, 0.5, 0.3884], ["Ga", 0.6667, 0.8333, 0.3884], ["Ga", 0.5, 0.0, 0.3884], ["Ga", 0.6667, 0.3333, 0.3884], ["Ga", 0.8333, 0.6667, 0.3884], ["Ga", 0.8333, 0.1667, 0.3884], ["N", 0.1667, 0.6667, 0.3743], ["N", 0.3333, 1.0, 0.3743], ["N", 0.1667, 0.1667, 0.3743], ["N", 0.3333, 0.5, 0.3743], ["N", 0.5, 0.8333, 0.3743], ["N", 0.5, 0.3333, 0.3743], ["N", 0.6667, 0.6667, 0.3743], ["N", 0.8333, 1.0, 0.3743], ["N", 0.6667, 0.1667, 0.3743], ["N", 0.8333, 0.5, 0.3743], ["N", 0.0, 0.8333, 0.3743], ["N", 1.0, 0.3333, 0.3743], ["H", 0.3333, 1.0, 0.3519], ["H", 0.1667, 0.1667, 0.3519], ["H", 0.3333, 0.5, 0.3519], ["H", 0.5, 0.8333, 0.3519], ["H", 0.6667, 0.6667, 0.3519], ["H", 0.6667, 0.1667, 0.3519], ["H", 0.8333, 0.5, 0.3519], ["H", 0.0, 0.8333, 0.3519], ["H", 1.0, 0.3333, 0.3519], ["Ga", 0.9952, 0.4977, 0.001], ["Ga", 0.1635, 0.8389, 0.9991], ["Ga", 0.9992, 0.0013, 0.0012], ["Ga", 0.1661, 0.3346, 0.0012], ["Ga", 0.3283, 0.6718, 0.9996], ["Ga", 0.3357, 0.1697, 0.9984], ["Ga", 0.4935, 0.4987, 0.9984], ["Ga", 0.6614, 0.833, 0.9998], ["Ga", 0.4972, 0.9996, 0.0003], ["Ga", 0.6637, 0.3313, 0.0011], ["Ga", 0.8356, 0.6672, 0.9991], ["Ga", 0.8268, 0.1611, 0.0025], ["N", 0.1588, 0.6683, 0.0137], ["N", 0.3322, 0.0027, 0.0138], ["N", 0.1694, 0.1689, 0.0139], ["N", 0.3307, 0.5054, 0.0136], ["N", 0.4961, 0.8339, 0.0148], ["N", 0.4986, 0.336, 0.0139], ["N", 0.6647, 0.6652, 0.0117], ["N", 0.8303, 0.9961, 0.0147], ["N", 0.6628, 0.1647, 0.0151], ["N", 0.8295, 0.498, 0.0142], ["N", 0.9977, 0.8342, 0.0146], ["N", 0.9965, 0.3317, 0.0147], ["Ga", 0.1657, 0.6674, 0.0567], ["Ga", 0.3332, 0.0006, 0.0567], ["Ga", 0.1678, 0.1669, 0.0569], ["Ga", 0.3335, 0.5014, 0.0567], ["Ga", 0.4994, 0.8336, 0.0572], ["Ga", 0.4993, 0.3336, 0.0567], ["Ga", 0.6665, 0.6662, 0.0559], ["Ga", 0.8329, 0.9989, 0.0573], ["Ga", 0.6657, 0.1662, 0.0576], ["Ga", 0.8328, 0.4999, 0.057], ["Ga", 0.0, 0.8332, 0.057], ["Ga", 0.9998, 0.3334, 0.0574], ["N", 0.0, 0.5, 0.0712], ["N", 0.1667, 0.8333, 0.0712], ["N", 0.0, 0.0, 0.0712], ["N", 0.1667, 0.3333, 0.0712], ["N", 0.3333, 0.6667, 0.0712], ["N", 0.3333, 0.1667, 0.0712], ["N", 0.5, 0.5, 0.0712], ["N", 0.6667, 0.8333, 0.0712], ["N", 0.5, 0.0, 0.0712], ["N", 0.6667, 0.3333, 0.0712], ["N", 0.8333, 0.6667, 0.0712], ["N", 0.8333, 0.1667, 0.0712], ["Ga", 0.0, 0.5, 0.1142], ["Ga", 0.1667, 0.8333, 0.1142], ["Ga", 0.0, 0.0, 0.1142], ["Ga", 0.1667, 0.3333, 0.1142], ["Ga", 0.3333, 0.6667, 0.1142], ["Ga", 0.3333, 0.1667, 0.1142], ["Ga", 0.5, 0.5, 0.1142], ["Ga", 0.6667, 0.8333, 0.1142], ["Ga", 0.5, 0.0, 0.1142], ["Ga", 0.6667, 0.3333, 0.1142], ["Ga", 0.8333, 0.6667, 0.1142], ["Ga", 0.8333, 0.1667, 0.1142], ["N", 0.1667, 0.6667, 0.1283], ["N", 0.3333, 1.0, 0.1283], ["N", 0.1667, 0.1667, 0.1283], ["N", 0.3333, 0.5, 0.1283], ["N", 0.5, 0.8333, 0.1283], ["N", 0.5, 0.3333, 0.1283], ["N", 0.6667, 0.6667, 0.1283], ["N", 0.8333, 1.0, 0.1283], ["N", 0.6667, 0.1667, 0.1283], ["N", 0.8333, 0.5, 0.1283], ["N", 0.0, 0.8333, 0.1283], ["N", 1.0, 0.3333, 0.1283], ["Ga", 0.1667, 0.6667, 0.1713], ["Ga", 0.3333, 1.0, 0.1713], ["Ga", 0.1667, 0.1667, 0.1713], ["Ga", 0.3333, 0.5, 0.1713], ["Ga", 0.5, 0.8333, 0.1713], ["Ga", 0.5, 0.3333, 0.1713], ["Ga", 0.6667, 0.6667, 0.1713], ["Ga", 0.8333, 1.0, 0.1713], ["Ga", 0.6667, 0.1667, 0.1713], ["Ga", 0.8333, 0.5, 0.1713], ["Ga", 0.0, 0.8333, 0.1713], ["Ga", 1.0, 0.3333, 0.1713], ["N", 0.0, 0.5, 0.1853], ["N", 0.1667, 0.8333, 0.1853], ["N", 0.0, 0.0, 0.1853], ["N", 0.1667, 0.3333, 0.1853], ["N", 0.3333, 0.6667, 0.1853], ["N", 0.3333, 0.1667, 0.1853], ["N", 0.5, 0.5, 0.1853], ["N", 0.6667, 0.8333, 0.1853], ["N", 0.5, 0.0, 0.1853], ["N", 0.6667, 0.3333, 0.1853], ["N", 0.8333, 0.6667, 0.1853], ["N", 0.8333, 0.1667, 0.1853], ["Ga", 0.0, 0.5, 0.2284], ["Ga", 0.1667, 0.8333, 0.2284], ["Ga", 0.0, 0.0, 0.2284], ["Ga", 0.1667, 0.3333, 0.2284], ["Ga", 0.3333, 0.6667, 0.2284], ["Ga", 0.3333, 0.1667, 0.2284], ["Ga", 0.5, 0.5, 0.2284], ["Ga", 0.6667, 0.8333, 0.2284], ["Ga", 0.5, 0.0, 0.2284], ["Ga", 0.6667, 0.3333, 0.2284], ["Ga", 0.8333, 0.6667, 0.2284], ["Ga", 0.8333, 0.1667, 0.2284], ["N", 0.1667, 0.6667, 0.2424], ["N", 0.3333, 1.0, 0.2424], ["N", 0.1667, 0.1667, 0.2424], ["N", 0.3333, 0.5, 0.2424], ["N", 0.5, 0.8333, 0.2424], ["N", 0.5, 0.3333, 0.2424], ["N", 0.6667, 0.6667, 0.2424], ["N", 0.8333, 1.0, 0.2424], ["N", 0.6667, 0.1667, 0.2424], ["N", 0.8333, 0.5, 0.2424], ["N", 0.0, 0.8333, 0.2424], ["N", 1.0, 0.3333, 0.2424], ["H", 0.3333, 1.0, 0.2649], ["H", 0.1667, 0.1667, 0.2649], ["H", 0.3333, 0.5, 0.2649], ["H", 0.5, 0.8333, 0.2649], ["H", 0.6667, 0.6667, 0.2649], ["H", 0.6667, 0.1667, 0.2649], ["H", 0.8333, 0.5, 0.2649], ["H", 0.0, 0.8333, 0.2649], ["H", 1.0, 0.3333, 0.2649], ["Ti", 0.0308, 0.8302, 0.6789], ["O", 0.544, 0.0418, 0.7649], ["O", 0.4444, 0.8501, 0.9105], ["O", 0.204, 0.7579, 0.8004], ["Ti", 0.6711, 0.1718, 0.676], ["O", 0.3581, 0.4707, 0.7582], ["O", 0.469, 0.1598, 0.8626], ["O", 0.826, 0.1534, 0.9619], ["O", 0.306, 0.7125, 0.9616], ["O", 0.0349, 0.8336, 0.7583], ["O", 0.1188, 0.6935, 0.9169], ["Ti", 0.1785, 0.1588, 0.6789], ["O", 0.682, 0.6521, 0.9003], ["O", 0.7031, 0.0303, 0.7084], ["Ti", 0.1234, 0.2516, 0.8875], ["O", 0.1051, 0.9262, 0.8276], ["Al", 0.6469, 0.1115, 0.7342], ["O", 0.133, 0.29, 0.6577], ["Ti", 0.9583, 0.376, 0.7418], ["O", 0.4975, 0.0117, 0.9591], ["O", 0.1883, 0.1424, 0.7596], ["O", 0.7582, 0.6307, 0.7567], ["O", 0.825, 0.8206, 0.8547], ["Al", 0.6667, 0.4911, 0.8959], ["O", 0.61, 0.998, 0.8615], ["Ti", 0.3624, 0.3425, 0.9308], ["O", 0.0264, 0.6666, 0.6989], ["O", 0.2751, 0.2779, 0.709], ["O", 0.436, 0.4248, 0.8541], ["O", 0.4456, 0.4665, 0.9591], ["Ti", 0.7153, 0.654, 0.7189], ["O", 0.9625, 0.5246, 0.759], ["Ti", 0.6615, 0.1486, 0.7978], ["O", 0.7273, 0.5103, 0.7026], ["O", 0.6471, 0.3008, 0.961], ["Ti", 0.211, 0.3248, 0.7405], ["O", 0.2927, 0.8713, 0.7413], ["O", 0.0351, 0.4902, 0.6597], ["O", 0.742, 0.9493, 0.9066], ["Ti", 0.4351, 0.5871, 0.7903], ["O", 0.1754, 0.8214, 0.6575], ["O", 0.1498, 0.9846, 0.7044], ["O", 0.4702, 0.7082, 0.8488], ["Ti", 0.9793, 0.298, 0.9466], ["O", 0.5336, 0.044, 0.6548], ["O", 0.1288, 0.3875, 0.8583], ["Ti", 0.843, 0.9892, 0.7146], ["O", 0.1803, 0.8834, 0.9588], ["O", 0.9691, 0.2463, 0.9089], ["O", 0.474, 0.5317, 0.6579], ["Ti", 0.4773, 0.6744, 0.677], ["O", 0.9789, 0.8968, 0.9056], ["Al", 0.7985, 0.8264, 0.896], ["O", 0.9761, 0.4636, 0.9592], ["O", 0.0215, 0.0903, 0.8084], ["Ti", 0.1135, 0.99, 0.9333], ["O", 0.7213, 0.3511, 0.6564], ["Ti", 0.9719, 0.3881, 0.8425], ["Ti", 0.8591, 0.5058, 0.6814], ["Ti", 0.2091, 0.0988, 0.7989], ["O", 0.2832, 0.8527, 0.8596], ["O", 0.3564, 0.2439, 0.8133], ["O", 0.6226, 0.8157, 0.6584], ["O", 0.628, 0.8432, 0.9607], ["Ti", 0.2814, 0.815, 0.9349], ["O", 0.8777, 0.2659, 0.8103], ["Ti", 0.9091, 0.1332, 0.7854], ["O", 0.9887, 0.1402, 0.7002], ["O", 0.8755, 0.3516, 0.7035], ["O", 0.68, 0.4787, 0.8553], ["O", 0.5665, 0.6701, 0.7134], ["Ti", 0.6055, 0.9435, 0.9336], ["O", 0.3009, 0.4966, 0.8154], ["Ti", 0.9183, 0.6584, 0.7718], ["O", 0.2944, 0.0113, 0.7822], ["Ti", 0.3663, 0.8816, 0.778], ["O", 0.5152, 0.3408, 0.9123], ["O", 0.8303, 0.2951, 0.8673], ["O", 0.3129, 0.1764, 0.656], ["O", 0.0281, 0.9734, 0.6561], ["O", 0.7222, 0.0047, 0.8063], ["Ti", 0.998, 0.0057, 0.846], ["O", 0.7883, 0.2185, 0.7586], ["Al", 0.0033, 0.3085, 0.6804], ["O", 0.111, 0.3989, 0.7162], ["Ti", 0.1971, 0.9678, 0.7437], ["O", 0.1412, 0.3246, 0.961], ["O", 0.8822, 0.6636, 0.9605], ["Ti", 0.7385, 0.6449, 0.8345], ["O", 0.1847, 0.1743, 0.9185], ["Ti", 0.5579, 0.8777, 0.827], ["O", 0.6059, 0.6195, 0.8084], ["O", 0.0127, 0.0015, 0.9612], ["Ti", 0.5067, 0.301, 0.8393], ["Ti", 0.429, 0.987, 0.8805], ["O", 0.8845, 0.666, 0.8115], ["O", 0.3259, 0.6727, 0.6519], ["Ti", 0.1954, 0.6688, 0.6794], ["Ti", 0.7715, 0.119, 0.8826], ["O", 0.4543, 0.7653, 0.7886], ["O", 0.0303, 0.5743, 0.8428], ["O", 0.8573, 0.8244, 0.7048], ["O", 0.9101, 0.0959, 0.8631], ["O", 0.6204, 0.2742, 0.8112], ["O", 0.8153, 0.49, 0.9088], ["O", 0.6331, 0.1236, 0.9114], ["O", 0.846, 0.1922, 0.6581], ["O", 0.3392, 0.0081, 0.9125], ["O", 0.0474, 0.2922, 0.7654], ["O", 0.3207, 0.6842, 0.7036], ["Ti", 0.5217, 0.1807, 0.9371], ["Ti", 0.9451, 0.587, 0.9346], ["O", 0.4828, 0.9834, 0.8151], ["O", 0.1559, 0.1385, 0.8625], ["O", 0.8609, 0.01, 0.7541], ["O", 0.2921, 0.4147, 0.8995], ["Ti", 0.3467, 0.5155, 0.856], ["Ti", 0.1329, 0.7665, 0.8343], ["O", 0.8813, 0.6631, 0.656], ["O", 0.3599, 0.1837, 0.957], ["O", 0.5887, 0.1847, 0.7087]]}, "definitions": "The barrier for holes is the channel's valence edge less the insulator's, and that for electrons is the insulator's conduction edge less the channel's. By our own rule, the glass's valence edge passes over one filled level for every 20 anions, which in oxides usually puts it 0.2 to 0.7 eV under the highest, and with nitrogen can put it further. Its conduction edge passes over up to as many empty levels that are spread over fewer than ten atoms.", "run_times": ["r²SCAN and HSE06 on the channel's crystal (4 atoms): 11 s on 16 vCPUs (Intel Xeon).", "melt, quench and vibrations of the glass with PET-MAD, 6 runs (106 atoms): 2,330 to 3,290 s each on 4 vCPUs (AMD EPYC).", "r²SCAN relaxation of the glass in the DFT code, 6 runs (106 atoms): 191 to 702 s each on 16 vCPUs (AMD EPYC, Intel Xeon).", "levels of the glass in the DFT code, once with HSE06 and twice with dielectric-dependent PBE0, 6 runs (106 atoms): 245 to 395 s each on 16 vCPUs (AMD EPYC).", "melt and quench of the insulator on the channel with PET-MAD, 10 runs (289 atoms): 728 to 3,036 s each on 16 vCPUs (AMD EPYC, Intel Xeon).", "r²SCAN relaxation of the stack in the DFT code, 10 runs (379 atoms): 353 to 737 s each on 16 vCPUs (AMD EPYC, Intel Xeon)."]}